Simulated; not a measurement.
{"material": "amorphous SiO₂/largely crystalline HfO₂ with an oxide layer of 75% Rb and 25% Ga", "family": "dipole layers between amorphous silica and largely crystalline hafnia", "design": {"dopant": "Ga", "codopant": "Rb", "share": 75}, "added_cations_1e14_per_cm2": {"Ga": 1.81, "Rb": 5.44}, "method": "Learned potentials made this structure. NEP89 quenched the two films, and PET-MAD relaxed them, and then, with every mass set to 25 u, melted the middle of the stack at 5000 K, held it at 3200 K for 4.5 ps, cooled it to 1400 K in 9 ps and then to 100 K, and relaxed it. r²SCAN at 500 eV (PAW, Γ point, dipole correction) then relaxed it for up to 12 steps, towards 0.12 eV/Å. Atoms tagged 0 stayed where the potentials put them, and those tagged 2 moved as one body. The undoped stacks' and crystalline oxides' values were calculated beforehand in the DFT code, with the same PAW files. A threshold shift is the vacuum step of a blank, which is the same stack with a layer of HfO₂, less this stack's.", "check_against_measurements": "This method missed its check: for six elements, differences between mean shifts were 0.32 V off, where 0.25 was allowed and predicting no change gives 0.44. That supports a large change's direction, and not its size. The other quantities are unchecked. No measured shift was compared for Ga. No measured shift was compared for Rb.", "limits": "There is no silicon channel, gate metal or fixed charge, and the layer was put at the interface by hand. The potentials have no explicit long-range electrostatics. PET-MAD's energies favour large dipoles more than r²SCAN's do, so it probably exaggerates differences between layers. The slab's free faces can set its gap. The melt's height is fixed by an assumed volume for each oxide, which the added thickness mostly repeats.", "note": "This is one small glass. Its step scatters from glass to glass by 0.6 to 1.2 V, depending on the layer, so only the mean of many is a prediction. A state's shares are as the DFT code divides it among the atoms, and another division would give other shares.", "zero_of_the_shifts": "The blank only adds HfO₂ to HfO₂, which should shift nothing, yet its vacuum step lies 0.26 ± 0.05 V from that of the stack with no layer, for an unknown cause. So the zero of these shifts is unsure by about that much, and those from the blank were mostly more negative than the measured ones.", "threshold_shift_of_all_cells_V": {"mean": -1.394, "standard_error": 0.114, "cells": 125, "mean_from_the_stack_with_no_layer": -1.127}, "r2SCAN": {"vacuum_step_hafnia_less_silica_eV": 0.18, "slab_gap_eV": 3.277, "highest_filled_state_shares": {"O": 0.9, "Si": 0.0, "Hf": 0.01, "Ga": 0.04, "Rb": 0.05}, "lowest_empty_state_shares": {"O": 0.55, "Si": 0.09, "Hf": 0.04, "Ga": 0.24, "Rb": 0.09}, "threshold_shift_V": -1.409, "largest_force_left_eV_per_angstrom": 0.118, "dopants": {"Ga": {"effective_coordination_number": 3.35, "oxygen_bond_angstrom": 1.802, "share_of_its_oxygens_on_Si": 0.29, "share_of_its_oxygens_on_Hf": 0.57}, "Rb": {"effective_coordination_number": 5.6, "oxygen_bond_angstrom": 2.909, "share_of_its_oxygens_on_Si": 0.52, "share_of_its_oxygens_on_Hf": 0.52}}, "Si_O_Si_bridges": 45, "oxygens_on_one_Si": 6, "O_O_bonds": 0}, "structure_from_the_learned_potentials": {"cell_angstrom": [10.5, 10.5, 29.0], "elements": "O Si O O Si Si O O O O O Si O Si O Si O O Si O O O O Si Si O Si O Si O Si O O O Si Si O O Si O O O Si O Si O Si Si Si O O O Si Si O O O Si O O O O O O O Si O O O O O O O O O Hf Hf O O O O O O O O Hf O O O O O O O Hf O O O O O O Hf Hf O O O O Hf O Hf Hf O O O Hf Hf O O O O Hf O O O Hf O Hf O O O Hf Hf Hf O Hf O Hf O Hf Hf Hf Hf O O Hf Ga Rb Rb Rb O Ga O O Rb O Rb O O Rb", "tags": "10000011001001100010110110111100101010111001000100110000111000100000101021221112222212211222121221111221111112211112122111212222222222111122111111111111111111", "positions_angstrom": [[8.409, 9.396, 9.538], [5.124, 1.172, 6.134], [5.323, 3.706, 8.472], [8.865, 1.651, 5.837], [7.66, 2.62, 6.356], [10.136, 1.412, 6.807], [6.385, 9.922, 11.135], [3.242, 3.084, 11.973], [8.237, 4.099, 6.104], [4.528, 6.225, 8.478], [3.233, 2.49, 14.522], [8.641, 9.618, 7.964], [7.549, 8.554, 5.112], [2.436, 3.86, 10.822], [0.969, 2.431, 12.767], [0.167, 6.698, 8.498], [8.772, 8.165, 7.262], [3.753, 8.69, 8.939], [3.026, 10.082, 9.388], [9.89, 0.076, 7.686], [9.867, 4.146, 9.907], [5.384, 1.291, 12.596], [0.75, 8.021, 7.702], [8.755, 3.877, 13.044], [1.663, 9.816, 12.163], [2.434, 0.303, 7.998], [7.29, 8.695, 10.535], [7.805, 7.686, 11.591], [2.573, 2.105, 13.114], [3.541, 4.617, 9.98], [5.025, 7.752, 8.523], [9.002, 6.321, 5.294], [6.229, 1.912, 10.21], [10.246, 2.674, 7.836], [10.309, 1.538, 12.022], [6.013, 2.256, 8.669], [0.123, 10.5, 12.372], [3.163, 4.462, 7.075], [0.099, 2.789, 9.409], [1.391, 4.967, 11.428], [4.106, 0.489, 10.236], [3.552, 1.296, 5.754], [1.809, 5.321, 6.773], [1.864, 8.544, 13.04], [9.44, 5.14, 6.322], [1.423, 5.681, 8.326], [2.34, 0.419, 6.388], [10.391, 5.306, 10.918], [8.935, 7.883, 5.654], [7.305, 10.165, 7.24], [1.886, 9.781, 10.51], [8.961, 2.293, 12.566], [4.047, 4.688, 8.467], [1.264, 8.144, 6.153], [5.156, 1.198, 7.772], [0.493, 4.634, 6.052], [6.242, 7.874, 9.542], [5.477, 0.732, 11.072], [10.146, 1.6, 10.398], [9.471, 5.82, 7.8], [0.996, 1.225, 5.982], [10.416, 8.448, 5.249], [9.383, 5.126, 12.171], [2.024, 6.709, 5.906], [6.22, 2.295, 5.644], [6.49, 9.203, 6.191], [7.465, 2.416, 7.96], [5.609, 8.139, 7.047], [10.326, 6.717, 10.095], [2.268, 9.375, 5.866], [1.686, 2.929, 9.72], [5.518, 10.246, 5.457], [4.237, 4.959, 23.838], [7.773, 5.035, 16.562], [6.722, 10.208, 22.07], [8.197, 3.209, 23.457], [9.421, 6.773, 19.762], [5.14, 8.316, 20.165], [2.54, 6.896, 18.583], [1.472, 3.205, 22.071], [4.24, 8.457, 23.834], [6.719, 3.21, 22.074], [9.444, 3.217, 21.87], [4.24, 1.458, 23.835], [7.945, 6.958, 18.169], [5.607, 4.959, 22.364], [4.197, 10.21, 21.877], [10.38, 6.331, 17.949], [9.313, 4.069, 14.516], [1.472, 6.705, 22.073], [1.797, 1.453, 23.885], [9.492, 1.461, 23.823], [7.046, 2.182, 15.123], [0.358, 4.956, 22.356], [10.357, 10.258, 18.15], [7.051, 8.46, 23.886], [1.796, 4.953, 23.886], [0.113, 1.477, 20.15], [2.837, 4.821, 19.954], [5.309, 1.6, 20.097], [0.658, 1.55, 17.875], [0.362, 8.454, 22.354], [4.193, 6.711, 21.879], [5.411, 4.92, 20.201], [7.598, 2.988, 18.019], [2.024, 1.054, 16.529], [6.288, 1.425, 18.366], [9.39, 7.3, 15.209], [6.588, 8.327, 18.796], [0.362, 1.455, 22.353], [7.052, 1.458, 23.884], [5.424, 6.63, 18.171], [8.079, 1.328, 19.753], [9.31, 10.192, 19.803], [4.018, 3.214, 19.774], [1.797, 8.457, 23.885], [4.846, 1.171, 17.011], [6.721, 6.708, 22.075], [1.474, 10.206, 22.068], [3.369, 2.497, 16.626], [10.383, 3.454, 18.256], [2.61, 2.267, 18.716], [9.49, 4.961, 23.83], [9.125, 3.139, 19.78], [9.492, 8.457, 23.825], [8.198, 6.707, 23.458], [4.192, 3.214, 21.88], [9.445, 6.71, 21.869], [7.05, 4.958, 23.888], [2.942, 3.204, 23.464], [8.198, 10.207, 23.455], [5.609, 1.458, 22.363], [9.448, 10.209, 21.869], [2.944, 10.205, 23.461], [0.097, 8.412, 20.245], [8.49, 3.106, 16.106], [8.096, 4.933, 19.752], [6.662, 4.966, 18.336], [2.944, 6.704, 23.464], [5.61, 8.459, 22.363], [4.068, 6.523, 19.736], [8.059, 8.528, 20.091], [0.143, 5.096, 20.252], [1.451, 5.134, 18.462], [6.434, 2.397, 13.483], [7.164, 6.756, 13.91], [1.206, 6.059, 14.299], [2.718, 9.837, 19.476], [9.831, 1.761, 16.363], [9.021, 6.468, 16.67], [7.122, 3.98, 12.866], [5.051, 3.558, 18.029], [10.04, 9.822, 15.152], [2.315, 4.251, 16.898], [7.121, 5.292, 10.15], [6.886, 10.05, 17.967], [2.671, 0.519, 12.766], [3.628, 9.741, 15.122]]}, "structure_after_r2SCAN": {"cell_angstrom": [10.5, 10.5, 29.0], "elements": "O Si O O Si Si O O O O O Si O Si O Si O O Si O O O O Si Si O Si O Si O Si O O O Si Si O O Si O O O Si O Si O Si Si Si O O O Si Si O O O Si O O O O O O O Si O O O O O O O O O Hf Hf O O O O O O O O Hf O O O O O O O Hf O O O O O O Hf Hf O O O O Hf O Hf Hf O O O Hf Hf O O O O Hf O O O Hf O Hf O O O Hf Hf Hf O Hf O Hf O Hf Hf Hf Hf O O Hf Ga Rb Rb Rb O Ga O O Rb O Rb O O Rb", "tags": "10000011001001100010110110111100101010111001000100110000111000100000101021221112222212211222121221111221111112211112122111212222222222111122111111111111111111", "positions_angstrom": [[8.387, 9.403, 9.532], [5.124, 1.172, 6.134], [5.323, 3.706, 8.472], [8.865, 1.651, 5.837], [7.66, 2.62, 6.356], [10.136, 1.412, 6.807], [6.33, 9.898, 11.122], [3.098, 3.058, 11.969], [8.237, 4.099, 6.104], [4.528, 6.225, 8.478], [2.782, 2.481, 14.473], [8.641, 9.618, 7.964], [7.549, 8.554, 5.112], [2.342, 3.865, 10.81], [0.733, 2.443, 12.596], [0.167, 6.698, 8.498], [8.772, 8.165, 7.262], [3.753, 8.69, 8.939], [2.967, 10.052, 9.383], [9.89, 0.076, 7.686], [9.785, 4.178, 9.904], [5.182, 1.259, 12.524], [0.75, 8.021, 7.702], [8.513, 3.832, 13.071], [1.424, 9.791, 12.074], [2.434, 0.303, 7.998], [7.278, 8.694, 10.536], [7.805, 7.684, 11.586], [2.293, 2.078, 13.02], [3.484, 4.568, 9.954], [5.025, 7.752, 8.523], [9.002, 6.321, 5.294], [6.194, 1.87, 10.197], [10.246, 2.674, 7.836], [10.052, 1.526, 11.938], [6.013, 2.256, 8.669], [-0.111, 10.481, 12.234], [3.163, 4.462, 7.075], [-0.006, 2.807, 9.419], [1.325, 4.997, 11.405], [4.034, 0.466, 10.208], [3.552, 1.296, 5.754], [1.809, 5.321, 6.773], [1.563, 8.506, 12.946], [9.44, 5.14, 6.322], [1.423, 5.681, 8.326], [2.34, 0.419, 6.388], [10.3, 5.308, 10.96], [8.935, 7.883, 5.654], [7.305, 10.165, 7.24], [1.772, 9.741, 10.435], [8.729, 2.264, 12.537], [4.047, 4.688, 8.467], [1.264, 8.144, 6.153], [5.156, 1.198, 7.772], [0.493, 4.634, 6.052], [6.242, 7.861, 9.537], [5.402, 0.697, 11.038], [9.904, 1.616, 10.314], [9.471, 5.82, 7.8], [0.996, 1.225, 5.982], [10.416, 8.448, 5.249], [9.308, 5.033, 12.227], [2.024, 6.709, 5.906], [6.22, 2.295, 5.644], [6.49, 9.203, 6.191], [7.465, 2.416, 7.96], [5.609, 8.139, 7.047], [10.279, 6.709, 10.089], [2.268, 9.375, 5.866], [1.574, 2.907, 9.748], [5.518, 10.246, 5.457], [3.221, 4.647, 23.699], [6.861, 4.817, 16.407], [5.706, 9.896, 21.931], [7.18, 2.897, 23.318], [8.415, 6.458, 19.627], [4.163, 8.012, 20.048], [1.563, 6.625, 18.458], [0.456, 2.893, 21.932], [3.223, 8.145, 23.696], [5.703, 2.898, 21.936], [8.428, 2.905, 21.731], [3.224, 1.146, 23.696], [6.95, 6.664, 18.06], [4.591, 4.647, 22.226], [3.181, 9.898, 21.739], [9.399, 6.061, 17.811], [8.876, 3.934, 14.613], [0.456, 6.393, 21.935], [0.781, 1.141, 23.746], [8.476, 1.148, 23.684], [6.407, 2.181, 15.099], [-0.658, 4.644, 22.218], [9.64, 9.933, 18.046], [6.035, 8.148, 23.747], [0.78, 4.641, 23.748], [-0.866, 1.229, 20.008], [1.862, 4.54, 19.824], [4.354, 1.319, 19.916], [-0.218, 1.251, 17.652], [-0.655, 8.142, 22.215], [3.177, 6.399, 21.74], [4.436, 4.627, 20.061], [6.646, 2.744, 17.902], [1.159, 0.932, 16.256], [5.364, 1.132, 18.205], [8.45, 7.179, 15.119], [5.596, 8.052, 18.672], [-0.654, 1.143, 22.214], [6.036, 1.146, 23.746], [4.44, 6.356, 18.03], [7.16, 0.939, 19.479], [8.488, 9.874, 19.657], [3.068, 2.945, 19.644], [0.781, 8.145, 23.746], [3.933, 0.998, 16.853], [5.705, 6.396, 21.936], [0.458, 9.894, 21.929], [2.508, 2.371, 16.516], [9.31, 3.147, 17.97], [1.644, 2.035, 18.564], [8.474, 4.649, 23.692], [8.142, 2.813, 19.62], [8.476, 8.145, 23.687], [7.182, 6.395, 23.319], [3.176, 2.902, 21.741], [8.428, 6.397, 21.73], [6.034, 4.646, 23.749], [1.926, 2.892, 23.325], [7.182, 9.895, 23.316], [4.593, 1.146, 22.224], [8.431, 9.897, 21.73], [1.928, 9.892, 23.322], [-0.867, 8.081, 20.11], [7.892, 2.962, 16.163], [7.119, 4.635, 19.615], [5.713, 4.7, 18.169], [1.928, 6.392, 23.325], [4.594, 8.147, 22.224], [3.102, 6.228, 19.602], [7.117, 8.313, 19.884], [-0.861, 4.74, 20.08], [0.488, 4.893, 18.352], [6.072, 2.488, 13.429], [6.359, 6.795, 13.626], [0.543, 6.058, 14.573], [1.802, 9.554, 19.344], [8.919, 1.321, 16.192], [8.04, 6.287, 16.536], [6.9, 3.989, 12.755], [4.055, 3.359, 17.875], [9.54, 9.552, 14.854], [1.33, 4.072, 16.753], [7.102, 5.295, 10.141], [5.698, 9.709, 17.711], [2.418, 0.499, 12.675], [3.351, 9.659, 15.022]]}, "run_times": ["melt and quench of 2 cells with the learned potential PET-MAD, 64 runs (158 atoms): 2,617 to 5,335 s each on 4 vCPUs (AMD EPYC, Intel Xeon).", "r²SCAN relaxation, 125 runs (158 atoms): 124 to 1,173 s each on 16 vCPUs (AMD EPYC, Intel Xeon).", "HSE06 single point, 4 runs (158 atoms): 615 to 832 s each on 16 vCPUs (Intel Xeon)."]}